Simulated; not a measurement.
{"formula": "Na5UO5", "space_group": "C2/m", "property": "relaxed structure and formation energy", "method": {"name": "r²SCAN+U (U = 1 eV on uranium)", "program": "dft", "known_error": "On oxides and halides of Ce and uranium in our tests, it missed measured formation enthalpies by 0.04 eV per atom on average."}, "notes": ["A learned potential took the relaxation's first steps, and DFT finished it. No distortion of lower symmetry was looked for, except any that an order of spins or orbitals brings, so the crystal may be unstable against one.", "The values with spin–orbit coupling rest on a further run, with no atom moved and the spins started along c. All the others leave it out.", "The hull is built from a list of measured and predicted phases of these elements, in the same method. Most of those were relaxed by a learned potential and then loosely by DFT, which in a few left the potential's cell as it was.", "The energies of the metals with a U, and of O₂, F₂ and Cl₂, each have a shift that is fitted to measured formation enthalpies.", "A label such as Na1 counts that element's sites, in the structure's order.", "The formation energy is relative to bcc Na, uranium's fitted energy and O₂'s fitted energy.", "Our list of phases has no other structure of this formula, so none was compared.", "The moments on uranium are the spins alone, without the orbital moment, which opposes the spin and is usually as large or larger. The real moments on uranium, and their order, may be quite different, or they may vanish.", "Uranium has no stable isotope, so this crystal is radioactive.", "Its gap is called direct or indirect in the zone of the magnetic cell, which is twice as large as the crystal's primitive cell and folds its bands.", "The formation energy isn't corrected for spin–orbit coupling.", "In our tests on UO₂, CeO₂ and CeF₃, the gap in r²SCAN+U was about 1 to 3 eV too narrow (against the measured gaps in Chen and Kaltsoyannis, J. Phys. Chem. C 126, 11426, 2022; Lukens et al., Chemical Science, 2023; and Itoh et al., Journal of Luminescence, 2009).", "With spin–orbit coupling a gap in r²SCAN+U is usually too narrow, so it needn't be nearer the real one than the gap without.", "r²SCAN+U can choose the wrong magnetic order, or give one to a crystal that really has none."], "caution": "Some of these results are doubtful; see the notes after them.", "values": {"formation_energy_eV_per_atom": -2.355, "energy_above_hull_meV_per_atom": 0, "band_gap_eV": 1.83, "gap_is_direct": true, "least_direct_gap_eV": 1.83, "density_g_per_cm3": 4.59, "volume_Å3_per_atom": 14.25, "magnetic_order": "antiferromagnetic", "kind_of_order_is_decided_in_this_method": true, "net_moment_μB_per_formula_unit": 0.0, "band_gap_with_spin_orbit_eV": 1.69, "dimensions_of_bonding": 3, "is_polar": false, "nearest_neighbours_Å": {"U–O": 2.12, "Na–O": 2.25}, "neighbours": {"Na1": "4 O (2 at 2.25 and 2 at 2.39 Å) [NaO₄ square, angles 81 to 99°]", "Na2": "5 O at 2.35 to 2.57 Å [NaO₅ square pyramid]", "Na3": "5 O (3 at 2.33, 1 at 2.41 and 1 at 2.46 Å) [distorted NaO₅ square pyramid]", "U": "6 O (2 at 2.12, 2 at 2.15 and 2 at 2.29 Å) [UO₆ octahedron]", "O1": "2 U at 2.29 Å and 4 Na (2 at 2.46 and 2 at 2.57 Å)", "O2 and O3": "1 U at 2.12 to 2.15 Å and 5 Na at 2.25 to 2.42 Å"}, "shortest_distances_of_other_pairs_Å": {"Na–Na": 3.04, "Na–U": 3.29}, "lowest_mixture_of_other_formulas": [{"formula": "Na6UO6", "space_group": "R-3", "share_of_atoms": 0.591, "formation_energy_eV_per_atom": -2.279, "structure_is_by_analogy": true}, {"formula": "Na3UO4", "space_group": "Fmmm", "share_of_atoms": 0.364, "formation_energy_eV_per_atom": -2.647, "structure_is_by_analogy": true}, {"formula": "Na", "share_of_atoms": 0.045}], "energy_above_that_mixture_meV_per_atom": -46}, "structure": {"cell": {"a": 10.987, "b": 4.58, "c": 6.575, "beta": 108.68}, "sites": [["Na", "2a", 0, 0, 0], ["Na", "4i", 0.298, 0, 0.167], ["Na", "4i", 0.3189, 0, 0.6436], ["U", "2c", 0, 0, 0.5], ["O", "2d", 0, 0.5, 0.5], ["O", "4i", 0.1386, 0, 0.3371], ["O", "4i", 0.1499, 0, 0.8045]], "relaxed_in": "r²SCAN+U (U = 1 eV on uranium)", "before_relaxation": {"source": "a calculated one from the Alexandria database", "space_group": "C2/m", "cell": {"a": 11.134, "b": 4.616, "c": 6.647, "beta": 108.71}, "sites": [["Na", "2a", 0, 0, 0], ["Na", "4i", 0.2986, 0, 0.1683], ["Na", "4i", 0.3192, 0, 0.6428], ["U", "2c", 0, 0, 0.5], ["O", "2d", 0, 0.5, 0.5], ["O", "4i", 0.137, 0, 0.3378], ["O", "4i", 0.1488, 0, 0.8018]]}}, "notes_on_the_results": {"notes": ["Through its 4 O, Na1 shares edges with 2 Na and 2 U, and corners with 12 Na (Na–O–Na 97 to 174°). Through its 5 O, Na2 shares edges with 6 Na and 2 U, and corners with 7 Na (Na–O–Na 94 to 180°) and 2 U. Through its 5 O, Na3 shares edges with 5 Na and 3 U, and corners with 9 Na (Na–O–Na 94 to 180°). Through its 6 O, U shares edges with 12 Na, and corners with 4 Na and 2 U (U–O–U 180°).", "The relaxed crystal is itself among the listed phases, one from Alexandria.", "Occupations of the f shells' natural orbitals, out of 1 for each spin, with U = 1 eV on uranium: U, majority 1.00, 0.26, 0.25, 0.17, 0.10, 0.08, 0.07 and minority 0.20, 0.19, 0.13, 0.09, 0.07 × 2, 0.00. These 5f orbitals are found without spin–orbit coupling, which would mix them, so the real states are combinations of them.", "The electrons with a U may settle in several states, and this is the lowest that a search found in this cell."]}, "run_times": {"relaxation_and_ground_state": ["The learned potential PET-OMat, first guess at the structure, which DFT may not use (11 atoms): 7 s on 4 vCPUs (AMD EPYC).", "r²SCAN+U single point, 11 runs: from 12 s (11 atoms, 60 k-points, light settings) to 48 s (22 atoms, 36 k-points, spin-polarised, light settings) on 4 vCPUs (Intel Xeon), summing to 5.9 min.", "r²SCAN+U single point, 7 runs (spin-polarised): from 7 s (22 atoms, 36 k-points, light settings) to 90 s (22 atoms, 144 k-points) on 16 vCPUs, summing to 2.5 min.", "r²SCAN+U search for the lowest filling of the orbitals, 2 runs (spin-polarised, light settings): 26 s (22 atoms, 8 k-points) and 1.9 min (11 atoms, 16 k-points) on 4 vCPUs (Intel Xeon).", "r²SCAN+U relaxation (11 atoms, 60 k-points, spin-polarised, 7 steps): 29 s on 16 vCPUs (AMD EPYC).", "r²SCAN+U single point with band energies, 3 runs (22 atoms, spin-polarised): from 20 s (24 k-points, bands at 13 k-points) to 74 s (144 k-points, bands at 144 k-points) on 16 vCPUs (AMD EPYC), summing to 2.2 min.", "r²SCAN+U+SOC single point with band energies, 2 runs (22 atoms, 24 k-points): 83 s (bands at 13 k-points) and 7.9 min (with a search for the band edges over many further k-points) on 16 vCPUs (AMD EPYC).", "Together these used 4.4 vCPU-hours."]}}